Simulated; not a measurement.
{"formula": "Tm2S3", "space_group": "Ia-3", "property": "the gap and the moments in HISS, a hybrid with two range separations", "method": {"name": "a middle-range hybrid, starting from the crystal as relaxed in r²SCAN", "program": "dft", "run_in": "HISS", "in_general": "HISS has exact exchange only at middle range (Lucero et al., 2012). Spin–orbit coupling and zero-point motion are left out. Allowing for those, in our tests it usually beat HSE06 in main-group semiconductors above 1.5 eV (tetrahedral ones mostly within 0.3), copper and silver halides, and wide-gap ionic crystals, though there it stays too narrow. Narrower gaps were too wide, and transition-metal oxides' by up to 3 eV. The DFT code gives the levels and the moments, and our own scripts find the band edges among them.", "caveats": ["The 4f electrons of Tm are held in the core, so these bands lack their levels, some of which may really lie inside a gap.", "The authors of HISS fitted its three parameters partly to the band gaps of a small set of solids, and this crystal may have been among them.", "Our PAW files hold the 4f electrons of Tm in the core, as those of a trivalent ion, so its 4f moments and levels are left out unless a method treats that shell by name."]}, "notes": ["The DFT code calculated the crystal as relaxed in r²SCAN, with no atom moved, in HISS, which has exact exchange only at middle range, on PBE: at most 36%, where two electrons are 0.8 Å apart, and none where they meet or are far apart.", "The 4f electrons of Tm are held in the core, so these bands lack their levels, some of which may really lie inside a gap."], "values": {"band_gap_by_HISS_in_eV": 3.65, "excess_of_the_least_direct_gap_over_the_band_gap_by_HISS_in_eV": 0}, "structure": {"cell": {"a": 12.488}, "sites": [["Tm", "8a", 0, 0, 0], ["Tm", "24d", 0.2981, 0, 0.25], ["S", "48e", 0.0892, 0.1434, 0.6335]], "relaxed_in": "r²SCAN", "starting_structure": "a measured one from the Crystallography Open Database"}, "notes_on_the_results": {"notes": ["Band gap (HISS): 3.65 eV, direct, at Γ. r²SCAN's own gap is 2.64 eV, and direct."]}, "run_times": {"this_calculation": ["HISS single point with band energies (40 atoms, 3×3×3 k-mesh, bands at 3 k-points): 13 min on 32 vCPUs (Intel Xeon)."]}}